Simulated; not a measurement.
{"formula": "Li2SrUF8", "space_group": "I-4", "property": "refractive index and optical absorption", "method": {"name": "r²SCAN+U by independent particles, moved to HSE06's gap, without excitons, local fields, phonons or spin–orbit coupling", "program": "dft", "known_error": "We have no test on magnets, and in our tests on 54 other crystals with direct gaps over 1.2 eV, it missed the refractive index measured below the gap by 3% on average."}, "notes": ["In a magnet one shift for all transitions is crude, and those within an ion's own shell, which colour many such crystals, are missing. Its magnetic order, with its orbitals, has less symmetry than the given structure, and so adds to any difference between polarisations. Domains, or warmth, would average that part out. With uranium, spin–orbit coupling could lower the edge by anything from almost nothing to about 1.2 eV, and no value from this spectrum is corrected for that. If p, d or f levels of uranium form a band edge, spin–orbit coupling mixes them, which can brighten a weak or forbidden transition, though not one that parity forbids, and can shrink the spread between polarisations. r²SCAN+U misplaces the f levels of uranium, so the transitions from or to them are unreliable.", "Spin–orbit coupling, which is left out, splits a partly filled f shell, and may change the gap and this spectrum markedly.", "The onsets share the error of HSE06's gap. We have no test on such magnets, and in our tests on four magnetic dioxides of actinides HSE06 missed the measured gap by 0.3 eV on average.", "Coordinates of k are in the reciprocal axes of the conventional cell.", "The remaining notes are on the crystal's structure and ground state.", "The ground state's moments on uranium are the spins alone, without the orbital moments that spin–orbit coupling brings. The real moments on uranium, and their order, may be quite different, or they may vanish.", "In our tests on UO₂, CeO₂ and CeF₃, the gap in r²SCAN+U was about 1 to 3 eV too narrow (against the measured gaps in Chen and Kaltsoyannis, J. Phys. Chem. C 126, 11426, 2022; Lukens et al., Chemical Science, 2023; and Itoh et al., Journal of Luminescence, 2009).", "With spin–orbit coupling a gap in r²SCAN+U is usually too narrow, so it needn't be nearer the real one than the gap without.", "r²SCAN+U can choose the wrong magnetic order, or give one to a crystal that really has none."], "caution": "Some of these results are doubtful; see the notes after them.", "values": {"refractive_index_at_long_wavelengths": 1.5, "electronic_permittivity": 2.26, "refractive_index_at_589_nm": 1.51, "refractive_index_at_589_nm_by_polarisation": {"across c": 1.51, "along c": 1.53}, "birefringence_at_long_wavelengths": 0.025, "birefringence_at_589_nm": 0.027, "abbe_number": 77, "onset_of_direct_absorption_at_1_per_μm_eV": 4.79, "onset_above_band_gap_eV": 1.34, "onset_of_direct_absorption_at_10_per_μm_eV": 7.09, "direct_absorption_at_589_nm_per_μm": 0, "efficiency_of_an_ideal_solar_cell_0.5_μm_thick_by_direct_absorption_percent": 0.1}, "structure": {"cell": {"a": 5.276, "c": 11.419}, "sites": [["Li", "2a", 0, 0, 0], ["Li", "2c", 0, 0.5, 0.25], ["Sr", "2b", 0, 0, 0.5], ["U", "2d", 0, 0.5, 0.75], ["F", "8g", 0.1416, 0.2716, 0.9123], ["F", "8g", 0.1658, 0.7788, 0.3205]], "relaxed_in": "r²SCAN+U (U = 1 eV on uranium)", "starting_structure": "a calculated one from the Alexandria database"}, "ground_state": {"method": "r²SCAN+U", "program": "dft", "energy_above_hull_meV_per_atom": 5, "magnetic_order": "ferromagnetic", "kind_of_order_is_decided_in_this_method": false}, "notes_on_the_results": {"notes": ["Every transition is moved up by 1.59 eV, which makes the least direct gap 3.45 eV, as in HSE06. That is also its band gap, to within 0.02 eV.", "The transition across r²SCAN+U's least direct gap, at the zone-boundary point k = (0, 0, 1), is forbidden or nearly so: its Kane energy 2|p|²/m is under 0.01 eV. No transition at that point up to 3.0 eV higher has a mean Kane energy of 1 eV.", "Direct absorption that is under 1 per μm, but can still matter in a thick piece, begins at the least direct gap of 3.45 eV.", "Some polarisation reaches 1 per μm at 3.96 eV, and each has done so by 4.97 eV. But they don't all reach it at once until 6.89 eV. By axis, it is first reached at 4.99 eV across c and 3.96 eV along c.", "Up to 10 eV, the mean ε₂, smoothed by 0.1 eV, has peaks of 0.71 at 7.3 eV, 1.1 at 8.5 eV and 0.85 at 9.5 eV.", "The order of its spins splits polarisations that the given structure makes alike, so the spread of the onsets is unsure, and the birefringence may owe something to that order.", "The remaining notes are on the crystal's structure and ground state.", "The magnetic order is undecided, since the lowest states are too close to rank with confidence.", "An order of the f orbitals strains the crystal by up to 0.4% and shifts atoms by up to 0.03 Å, which is averaged out in the structure that is given."]}, "run_times": {"this_property": ["HSE06 single point with band energies, 2 runs (12 atoms, 48 k-points, bands at 6 k-points, spin-polarised): 4.7 to 6.5 min each on 16 vCPUs (Intel Xeon).", "PBEsol+U single point, 2 runs (12 atoms, 3×3×3 k-mesh, spin-polarised): 10 to 51 s each on 4 vCPUs (Intel Xeon).", "PBEsol+U single point (12 atoms, 3×3×3 k-mesh, spin-polarised): 20 s on 16 vCPUs (Intel Xeon).", "PBEsol+U search for the lowest filling of the orbitals (12 atoms, 3×3×3 k-mesh, spin-polarised, light settings): 3.3 min on 4 vCPUs (Intel Xeon).", "r²SCAN+U single point with independent-particle optics, 2 runs (12 atoms, 300 k-points, spin-polarised): 3.3 min (1 k-point for the optics, 35 empty bands) and 4.1 min (53 empty bands, k·p interpolation between the k-points) on 16 vCPUs.", "Together these used 5.4 vCPU-hours."]}}